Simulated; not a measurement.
{"formula": "MgMn5S8", "space_group": "I-4m2", "property": "orbital make-up of the electronic states", "method": {"name": "r²SCAN, with Löwdin's projections of the states", "program": "our DFT code", "known_error": "In our tests on 61 crystals, our DFT code and VASP agreed within 0.05 eV on a centre and 1 point on a share nine times in ten, but another choice of orbitals often changes a share by 10 to 60% of itself, and typically moves a centre by 0.1 eV, or by 0.3 for an early metal's d and 0.7 for a metal's p."}, "notes": ["Our DFT code projects the states on free atoms' orbitals, made orthogonal by Löwdin's method, and our own script averages over energy, so counts and shares are approximate.", "A shell's centre is the mean energy of the middle 80% of its filled states, over all its element's atoms, and its marks are the means around their 10% and 90% points. Its count includes its share of the bonds, so a formally empty shell has one too.", "Energies are from the Fermi level, and states are counted down to −12 eV, or −17 for S 3p. A shell may have gaps between its marks, so its centre is a mean and needn't be a level. Weight in a distant band can pull a mark far out, and the centre too.", "Densities of states are of both spins, and are converged to about 5%, except beside narrow peaks and in dips. Those at the Fermi level are averaged over about 0.1 eV, so beside a steep edge they take in its tail.", "The rest of the states lies in shells that aren't named, such as most elements' outer s, or in no orbital, as between the atoms. Most metals' empty p shells aren't projected on, so their neighbours' counts and shares take in part of that weight.", "The remaining notes are on the crystal's structure and ground state.", "Without a U, r²SCAN can turn an insulating sulfide or selenide with moments into a metal, as r²SCAN did GaV₄S₈ in our tests, though most such metals had no gap in HSE06 either.", "r²SCAN can give a metal moments that are too large, or that the real one lacks, and can choose the wrong order.", "r²SCAN's large moments on Mn made several metals' volumes over 5% too large in our tests."], "caution": "The crystal's structure or ground state is in some doubt; see the notes after the results.", "values": {"filled_shells": {"Mn 3d": {"electrons_per_atom": 5.2, "centre_eV": -3.41, "lower_mark_eV": -4.9, "upper_mark_eV": -1.5}, "S 3p": {"electrons_per_atom": 4.9, "centre_eV": -3.44, "lower_mark_eV": -5.4, "upper_mark_eV": -1.3}}, "states_at_the_fermi_level_per_eV_per_atom": 0.31, "mean_states_per_eV_per_atom_in_ranges_from_the_fermi_level": {"−1.5 to 0 eV": 0.34, "−0.3 to 0 eV": 0.34, "0 to 0.3 eV": 0.28, "0 to 1.5 eV": 0.23}, "shares_at_the_fermi_level_percent": {"S 3p": 56, "Mn 3d": 39, "the rest": 5}, "states_at_the_fermi_level_per_eV_per_atom_of_its_element": {"Mn 3d": 0.34, "S 3p": 0.31}}, "structure": {"cell": {"a": 7.434, "c": 9.643}, "sites": [["Mg", "2a", 0, 0, 0], ["Mn", "2c", 0, 0.5, 0.25], ["Mn", "8i", 0.2504, 0, 0.3751], ["S", "8i", 0.2273, 0, 0.6197], ["S", "8i", 0.2763, 0, 0.1323]], "relaxed_in": "r²SCAN", "starting_structure": "a calculated one from the Alexandria database"}, "ground_state": {"method": "r²SCAN", "program": "our DFT code", "energy_above_hull_meV_per_atom": 48, "magnetic_order": "ferrimagnetic", "kind_of_order_is_decided_in_this_method": false}, "notes_on_the_results": {"notes": ["Within 1.5 eV of the Fermi level the density of states, per eV and atom and averaged over about 0.1 eV, is highest (0.53) at the lower end of that range. Within 1.5 eV of the Fermi level it is lowest (0.007) at +1.10 eV.", "The remaining notes are on the crystal's structure and ground state.", "The crystal's relaxation began in space group F-43m with 14 atoms in the primitive cell, and didn't keep that symmetry.", "The magnetic order is undecided, since the lowest states are too close to rank with confidence.", "Against the structure on which the magnetic orders were first compared, the lowest one's relaxation strains the crystal by up to 6.3% and shifts atoms by up to 0.06 Å."]}, "run_times": {"this_property": ["Our DFT code, r²SCAN single point with density of states (14 atoms, 7×7×7 k-mesh, 13×13×13 k-mesh for the density of states, spin-polarised): 2.7 min on 16 vCPUs (AMD EPYC)."]}}